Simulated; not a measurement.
{"formula": "ScAu2In", "space_group": "P4/mmm", "property": "electric field gradients and quadrupole couplings", "method": {"name": "r²SCAN", "program": "dft", "known_error": "These runs use's own PAW data, which differ from the ground state's."}, "notes": ["The gradients are for atoms at rest. Vzz is the tensor's principal value of largest size. A coupling is the size of eQVzz/h, for the isotope's tabulated quadrupole moment Q (Stone, IAEA, INDC(NDS)-0833, 2021).", "Spin–orbit coupling is left out, which can move the gradients at and beside Au and In. In our tests it moved some heavy elements' by next to nothing, and Bi's in Bi₂Se₃ by over half."], "caution": "Some of these results are doubtful; see the notes after them.", "structure": {"cell": {"a": 3.481, "c": 6.517}, "sites": [["Sc", "1a", 0, 0, 0], ["Au", "2h", 0.5, 0.5, 0.2279], ["In", "1b", 0, 0, 0.5]], "relaxed_in": "r²SCAN", "starting_structure": "a calculated one from the Open Quantum Materials Database"}, "values": {"sites": {"Sc": {"Vzz_1e21_V_per_m2": 0.28, "asymmetry": 0.0, "isotope": "45Sc", "quadrupole_coupling_size_MHz": 1.49, "highest_NQR_line_MHz": 0.32}, "Au": {"Vzz_1e21_V_per_m2": -7.28, "asymmetry": 0.0, "Vzz_axis": "along c (towards a neighbouring Au)", "isotope": "197Au", "quadrupole_coupling_size_MHz": 96.3, "highest_NQR_line_MHz": 48.2}, "In": {"Vzz_1e21_V_per_m2": -13.6, "asymmetry": 0.0, "isotope": "115In", "quadrupole_coupling_size_MHz": 254, "highest_NQR_line_MHz": 42.4}}}, "ground_state": {"method": "r²SCAN", "program": "dft", "energy_above_hull_meV_per_atom": 85, "magnetic_order": "none"}, "notes_on_the_results": {"notes": ["By Löwdin's projections in the DFT code, Au's d orbitals hold 9.63 electrons, and dxy + dx²−y² − (dxz + dyz)/2 − dz² is −0.02, with z along the axis of Vzz. These counts move charge from anions to cations, so they compare only between sites with like neighbours, and to about 0.03 electron. A positive imbalance makes Vzz more positive, but uneven p orbitals, which aren't counted, often outweigh it.", "The gradient at Au is less sure than the known error says. Those of linear gold(I) were 11 to 38% too small, and those of square-planar gold(III) up to 1.9 mm/s off, most of all where the measured one is near zero.", "At Sc and In, a coarser mesh of k-points may change the gradient by up to a quarter, or by 0.04 × 10²¹ V/m² where it is small.", "The remaining notes are on the crystal's structure and ground state.", "Another structure of this formula, a measured one (COD 1510427) in space group Fm-3m, lies 67 meV per atom below the crystal."]}, "run_times": {"this_property": ["r²SCAN single point with electric field gradients (4 atoms, 12,288 k-points): 92 s on 4 vCPUs (Intel Xeon).", "r²SCAN single point with electric field gradients on a coarser k-mesh as a check (4 atoms, 5,054 k-points): 44 s on 4 vCPUs (Intel Xeon).", "r²SCAN single point (4 atoms, 2,700 k-points): 30 s on 4 vCPUs (Intel Xeon).", "Together these used 11 vCPU-minutes."]}}